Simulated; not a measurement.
{"formula": "NaSnSbBr6", "space_group": "P4_2nm", "property": "Mössbauer parameters", "of": {"nucleus": "121Sb"}, "method": {"name": "r²SCAN+rVV10", "program": "dft", "known_error": "In our tests its isomer shifts missed 16 measured ones by 0.5 mm/s on average, and its quadrupole couplings missed 83 measured ones of various elements, three of them Sb's, by 10% in the median."}, "notes": ["The parameters are for atoms at rest. Velocities are for the γ ray of 37.13 keV. The coupling is eQVzz, for the ground level's tabulated quadrupole moment Q of −543 mb (Stone, IAEA, INDC(NDS)-0833, 2021).", "The isomer shift is against InSb, from the density at the nucleus by a straight line that is fitted to the measured shifts of 16 sites. In our tests that line put InSb itself at +0.47 mm/s, and not at zero. How well it ranks similar crystals hasn't been tested.", "Spin–orbit coupling is left out, which can move the gradients at and beside Sn and Sb. In our tests it moved some heavy elements' by next to nothing, and Bi's in Bi₂Se₃ by over half.", "The remaining notes are on the crystal's structure and ground state.", "The gap of a halide in r²SCAN+rVV10 is typically 25 to 35% too narrow, by our tests.", "With spin–orbit coupling a gap in r²SCAN+rVV10 is usually too narrow, so it needn't be nearer the real one than the gap without."], "structure": {"cell": {"a": 6.849, "c": 12.848}, "sites": [["Na", "2a", 0, 0, 0], ["Sn", "2a", 0, 0, 0.3318], ["Sb", "2a", 0, 0, 0.6661], ["Br", "4c", 0.1986, 0.1986, 0.5052], ["Br", "4c", 0.1952, 0.1952, 0.827], ["Br", "4c", 0.2101, 0.2101, 0.1646]], "relaxed_in": "r²SCAN+rVV10", "starting_structure": "a calculated one from the Alexandria database"}, "values": {"sites": {"Sb": {"isomer_shift_mm_per_s": -9.65, "quadrupole_coupling_mm_per_s": -0.63, "Vzz_1e21_V_per_m2": 1.44, "asymmetry": 0.69, "Vzz_axis": "at right angles to c"}}}, "ground_state": {"method": "r²SCAN+rVV10", "program": "dft", "energy_above_hull_meV_per_atom": 48, "magnetic_order": "none"}, "notes_on_the_results": {"notes": ["By Löwdin's projections, Sb's valence shell holds 1.96 s and 2.09 p electrons, of which the p orbital along the axis of Vzz holds 0.69 electrons, and the two across it 0.70 each on average. These counts move charge from anions to cations, so they compare only between sites with like neighbours, and to about 0.03 electron. In our tests an imbalance of under 0.2 electron followed the gradient poorly. In a few test crystals an s electron was worth about −19 mm/s of shift, and a p electron +1."]}, "run_times": {"this_property": ["r²SCAN+rVV10 single point with electric field gradients (18 atoms, 64 k-points): 43 s on 4 vCPUs (Intel Xeon).", "r²SCAN+rVV10 single point (18 atoms, 64 k-points): 71 s on 4 vCPUs (Intel Xeon).", "Together these used 7.6 vCPU-minutes."]}}